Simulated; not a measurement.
{"formula": "AgGaTeS", "space_group": "Cc", "property": "phonon spectrum", "method": {"name": "harmonic phonons by finite displacements in r²SCAN+rVV10", "program": "The DFT code for the forces and phonopy 4.13 for the dynamical matrices, with our own scripts for the force constants, their interpolation and the sums", "known_error": "In our tests of r²SCAN on insulators without moments, the highest optical frequency at Γ, without any longitudinal shift, was typically 1.3% from the measured one (91 crystals) and the entropy at 298 K 1.2% (62), with nine in ten within about 6 and 4%, but one soft polar mode was 30% too low. Those tests had phonopy's usual interpolation, and not this one, which hasn't been tested against measurement. It's least sure for the softest sound waves, which it can make too stiff or too soft, and so for the displacements, above all in layers, chains or molecules."}, "notes": ["The force constants are from frozen waves at 6 distinct wavevectors, on a superlattice that is at least 12 Å across.", "The LO–TO splitting is from Born charges and ε∞ found by perturbation theory with r²SCAN.", "The optical frequencies at Γ are without the shift of the longitudinal modes.", "The sums over the modes are given whether or not the crystal survives to each temperature, and leave out anharmonicity and thermal expansion.", "An instability between the calculated wavevectors could be missed, as could a weak one to a uniform strain.", "The Debye temperature is that of a Debye spectrum with the same mean frequency, and can lie far from the usual one, which rests on the sound waves.", "Wavevectors q are in the reciprocal axes of the conventional cell. After ≡ comes the shortest equivalent one.", "The values leave out spin–orbit coupling.", "The remaining notes are on the crystal's structure and ground state.", "r²SCAN+rVV10 puts Cu's and Ag's filled d levels too high, so such a compound's gap is typically 0.6 to 1.1 eV too narrow, and can close."], "values": {"has_imaginary_modes": false, "highest_frequency_cm-1": 363, "optical_frequencies_at_gamma_cm-1": [30, 33, 57, 60, 81, 82, 115, 121, 127, 134, 171, 184, 188, 205, 212, 230, 230, 291, 312, 331, 335], "highest_longitudinal_frequency_at_gamma_cm-1": 363, "frequencies_at_zone_boundary_cm-1": {"q = (1/2, 1/2, 1/2)": [27, 37, 43, 52, 56, 63, 68, 75, 101, 110, 119, 124, 133, 141, 186, 195, 205, 214, 230, 232, 304, 310, 337, 347], "q = (0, 0, 1/2)": [30, 30, 46, 46, 52, 52, 63, 63, 108, 108, 122, 122, 136, 136, 195, 195, 212, 212, 233, 233, 306, 306, 342, 342], "q = (1/2, 1/2, 0)": [31, 37, 41, 46, 57, 61, 75, 82, 93, 104, 111, 121, 130, 164, 185, 192, 208, 213, 232, 234, 298, 320, 336, 338], "q = (1, 0, 0) ≡ (0, 1, 0)": [32, 33, 38, 43, 45, 46, 67, 80, 103, 107, 122, 124, 134, 155, 189, 201, 205, 216, 230, 231, 293, 318, 334, 338], "q = (1, 0, 1/2)": [32, 32, 40, 40, 48, 48, 71, 71, 106, 106, 130, 130, 140, 140, 191, 191, 211, 211, 234, 234, 303, 303, 337, 337]}, "dispersion_cm-1": {"(ζ, 0, 0)": {"ζ = 0": [0, 0, 0, 30, 33, 57, 60, 81, 82, 115, 122, 127, 135, 171, 184, 188, 212, 218, 230, 237, 302, 312, 331, 335], "ζ = 1/4*": [19, 20, 31, 36, 46, 57, 61, 79, 81, 112, 121, 127, 133, 169, 187, 188, 211, 216, 231, 236, 302, 314, 332, 336], "ζ = 1/2*": [30, 30, 38, 45, 52, 55, 73, 80, 86, 106, 119, 126, 130, 164, 185, 193, 211, 213, 232, 234, 300, 316, 334, 335], "ζ = 3/4*": [31, 33, 43, 45, 48, 51, 65, 80, 102, 103, 120, 125, 132, 158, 186, 199, 208, 213, 231, 232, 296, 317, 334, 337], "ζ = 1": [32, 33, 38, 43, 45, 46, 67, 80, 103, 107, 122, 124, 134, 155, 189, 201, 205, 216, 230, 231, 293, 318, 334, 338]}, "(0, ζ, 0)": {"ζ = 0": [0, 0, 0, 30, 33, 58, 60, 81, 82, 116, 121, 127, 135, 171, 184, 190, 205, 214, 230, 236, 291, 322, 335, 343], "ζ = 1/4*": [16, 21, 30, 36, 38, 59, 60, 78, 82, 114, 119, 126, 135, 170, 183, 192, 205, 214, 230, 235, 292, 322, 335, 343], "ζ = 1/2*": [28, 31, 34, 42, 56, 59, 71, 74, 82, 109, 117, 125, 135, 165, 184, 196, 205, 215, 230, 233, 293, 321, 335, 341], "ζ = 3/4*": [32, 34, 38, 43, 50, 54, 66, 81, 95, 107, 119, 124, 134, 159, 187, 199, 205, 216, 230, 231, 293, 319, 334, 339], "ζ = 1": [32, 33, 38, 43, 45, 46, 67, 80, 103, 107, 122, 124, 134, 155, 189, 201, 205, 216, 230, 231, 293, 318, 334, 338]}, "(0, 0, ζ)": {"ζ = 0": [0, 0, 0, 30, 33, 57, 60, 81, 82, 115, 121, 130, 135, 171, 184, 188, 212, 214, 230, 236, 291, 312, 331, 354], "ζ = 1/8*": [14, 14, 25, 31, 35, 57, 59, 79, 81, 115, 121, 131, 134, 166, 185, 190, 212, 213, 231, 236, 293, 312, 332, 353], "ζ = 1/4*": [25, 25, 34, 34, 48, 55, 61, 74, 80, 115, 121, 131, 133, 156, 189, 194, 212, 213, 231, 235, 297, 310, 335, 351], "ζ = 3/8*": [29, 29, 42, 42, 50, 54, 65, 67, 92, 115, 120, 129, 133, 143, 192, 195, 212, 213, 232, 234, 302, 308, 338, 347], "ζ = 1/2": [30, 30, 46, 46, 52, 52, 63, 63, 108, 108, 122, 122, 136, 136, 195, 195, 212, 212, 233, 233, 306, 306, 342, 342]}}, "density_of_states": {"bin_width_cm-1": 20, "percent_of_modes": [0, 11, 13, 8, 3, 9, 10, 3, 1, 8, 8, 8, 0, 0, 2, 6, 6, 3, 0]}, "mean_frequency_cm-1": 154, "mean_frequency_by_element_cm-1": {"Ag": 75, "Ga": 169, "Te": 115, "S": 257}, "debye_temperature_of_the_mean_frequency_K": 295, "widest_gap_cm-1": 51, "branch_groups": [{"branches": 14, "range_cm-1": [0, 171], "kinetic_energy_percent": {"Ag": 41, "Te": 33, "Ga": 20}}, {"branches": 4, "range_cm-1": [183, 218], "kinetic_energy_percent": {"Ga": 56, "Te": 33}}, {"branches": 2, "range_cm-1": [230, 240], "kinetic_energy_percent": {"S": 85}}, {"branches": 2, "range_cm-1": [291, 322], "kinetic_energy_percent": {"S": 74, "Ga": 25}}, {"branches": 2, "range_cm-1": [331, 363], "kinetic_energy_percent": {"S": 81, "Ga": 19}}], "zero_point_energy_meV_per_atom": 28.6, "vibrational_free_energy_meV_per_atom": {"50 K": 27, "100 K": 21, "200 K": -4, "298 K": -40, "600 K": -193, "1000 K": -455}, "vibrational_entropy_J_per_K_mol_atoms": {"50 K": 7.6, "100 K": 16.8, "200 K": 30.4, "298 K": 39.5, "600 K": 56.3, "1000 K": 68.9}, "isochoric_heat_capacity_J_per_K_mol_atoms": {"50 K": 10.0, "100 K": 16.7, "200 K": 21.9, "298 K": 23.5, "600 K": 24.6, "1000 K": 24.8}, "isochoric_specific_heat_at_298_K_J_per_g_K": 0.278, "mean_on_site_force_constant_N_per_m": {"Ag": 50, "Ga": 148, "Te": 126, "S": 138}, "rms_displacement_along_one_axis_at_298_K_Å": {"Ag": 0.169, "Ga": 0.113, "Te": 0.12, "S": 0.116}, "rms_displacement_along_one_axis_at_0_K_Å": {"Ag": 0.054, "Ga": 0.046, "Te": 0.041, "S": 0.053}, "rms_displacement_by_axis_at_298_K_Å": {"Ag": {"a": 0.166, "b": 0.17, "c": 0.168}, "Ga": {"a": 0.115, "b": 0.115, "c": 0.109}, "Te": {"a": 0.113, "b": 0.114, "c": 0.134}, "S": {"a": 0.115, "b": 0.116, "c": 0.106}}}, "structure": {"cell": {"a": 8.519, "b": 8.545, "c": 6.87, "beta": 125.84}, "sites": [["Ag", "4a", 0, 0.152, 0], ["Ga", "4a", 0.0377, 0.3894, 0.5004], ["Te", "4a", 0.1611, 0.1314, 0.7473], ["S", "4a", 0.1377, 0.3969, 0.253]], "relaxed_in": "r²SCAN+rVV10", "starting_structure": "a calculated one, made by putting other elements into a structure from the Materials Project or the Crystallography Open Database and relaxing it with the learned potential PET-OMat"}, "ground_state": {"method": "r²SCAN+rVV10", "program": "dft", "energy_above_hull_meV_per_atom": 27, "magnetic_order": "none"}, "notes_on_the_results": {"notes": ["For the interpolation, each force constant, apart from the dipoles' part, which is summed by Ewald's method, is shared among its pair's periodic images, with weights that fall as the seventh power of their distance, and the shares are then adjusted to meet Born and Huang's conditions of rotational invariance and zero stress. That leaves the modes at the superlattice's own wavevectors as they were calculated.", "The zone's boundary is listed only where a wave doubles the cell. The softest mode there has 48% of its kinetic energy on Ag, 39% on Te and 10% on Ga. Ag moves furthest.", "The dispersion's lines are in the reciprocal axes of the conventional cell, and run from Γ up to the wave that doubles the primitive cell. A point with * is interpolated, which is least sure for the lowest branches, and can make a real mode imaginary, or an imaginary one real. At ζ = 0 the longitudinal modes have their shift for that direction."]}, "run_times": {"this_property": ["r²SCAN+rVV10 single point, 25 runs (8 atoms, 128 k-points): 18 to 39 s each on 4 vCPUs (AMD EPYC), summing to 12 min.", "r²SCAN+rVV10 single point, 86 runs (16 atoms, 64 k-points): 14 to 29 s each on 16 vCPUs (AMD EPYC), summing to 27 min.", "r²SCAN DFPT permittivity and Born charges with their ground state (8 atoms, 5×5×5 k-mesh, 648-point k-mesh for the density and further k-points of its own for the field's response): 2.4 min on 16 vCPUs (AMD EPYC).", "phonopy, phonon spectrum and thermal properties from given force constants (8 atoms): 3 s on 4 vCPUs (AMD EPYC).", "phonopy, phonon spectrum and thermal properties from given force constants (8 atoms): 10 s on 1 vCPU (Intel Xeon).", "phonopy, phonon density of states from given force constants (8 atoms): 4 s on 1 vCPU (Intel Xeon).", "phonopy, phonon dispersion from given force constants (8 atoms): 1 s on 1 vCPU (Intel Xeon).", "Together these used 8.6 vCPU-hours."]}}